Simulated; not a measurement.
{"formula": "KTlSeO4", "space_group": "Cmcm", "property": "spin–orbit splittings at the band edges", "method": {"name": "r²SCAN with spin–orbit coupling", "program": "dft", "known_error": "In our tests on 11 semiconductors with no atom heavier than tellurium, r²SCAN's split-off energies were typically 5% under the measured ones (in Carrier and Wei, arXiv:cond-mat/0403409), while its gaps are usually too narrow, and its spin splittings have had only one test against measurement (Sakano et al., arXiv:1205.3005)."}, "notes": ["The bands, and so the gap, were made self-consistent with spin–orbit coupling, with no atom moved.", "The crystal has an inversion, which with time reversal keeps every level twofold, so no band's spins are split.", "Coordinates of k are in the reciprocal axes of the conventional cell.", "The remaining notes are on the crystal's structure and ground state.", "The gap in r²SCAN is typically 20 to 30% too narrow, by our tests.", "With spin–orbit coupling a gap in r²SCAN is usually too narrow, so it needn't be nearer the real one than the gap without."], "structure": {"cell": {"a": 6.217, "b": 10.297, "c": 8.195}, "sites": [["K", "4a", 0, 0, 0], ["Tl", "4c", 0, 0.3136, 0.25], ["Se", "4c", 0, 0.6514, 0.25], ["O", "8f", 0, 0.2559, 0.5868], ["O", "8g", 0.2149, 0.5559, 0.25]], "relaxed_in": "r²SCAN", "starting_structure": "a calculated one, made by putting other elements into a structure from the Materials Project or the Crystallography Open Database and relaxing it with the learned potential PET-OMat"}, "values": {"r²SCAN_gap_without_the_coupling_eV": 4.23, "r²SCAN_gap_with_the_coupling_eV": 4.0, "valence_top_at": "near k = (0.13, 1, 0.5)", "conduction_bottom_at": "near k = (0.25, 1, 0.5)", "valence_spin_splitting_meV": 0, "valence_spin_splitting_coefficient_α_eV_Å": 0, "conduction_spin_splitting_meV": 0, "conduction_spin_splitting_coefficient_α_eV_Å": 0}, "ground_state": {"method": "r²SCAN", "program": "dft", "energy_above_hull_meV_per_atom": 10, "magnetic_order": "none"}, "notes_on_the_results": {"notes": ["Without the coupling, neither edge is a threefold level that lies clear of the other bands, so no split-off energy is given."]}, "run_times": {"this_property": ["r²SCAN+SOC single point with band energies (14 atoms, 48 k-points, with a search for the band edges over many further k-points): 8 s on 16 vCPUs (AMD EPYC)."]}}